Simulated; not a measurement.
{"formula": "La5Sb4S", "space_group": "Immm", "property": "electric field gradients and quadrupole couplings", "method": {"name": "r²SCAN+rVV10", "program": "dft", "known_error": "In our tests on 74 crystals, 83 quadrupole couplings of various elements lay typically 10% from the measured ones, and within 25% four times in five, though small ones can be far off."}, "notes": ["The gradients are for atoms at rest. Vzz is the tensor's principal value of largest size. A coupling is the size of eQVzz/h, for the isotope's tabulated quadrupole moment Q (Stone, IAEA, INDC(NDS)-0833, 2021). A site's number counts its element's sites in the structure's order.", "Spin–orbit coupling is left out, which can move the gradients at and beside Sb. In our tests it moved some heavy elements' by next to nothing, and Bi's in Bi₂Se₃ by over half.", "At La1, La2, La3 and S, a coarser mesh of k-points may change the gradient by up to a quarter, or by 0.04 × 10²¹ V/m² where it is small."], "caution": "Some of these results are doubtful; see the notes after them.", "structure": {"cell": {"a": 4.524, "b": 6.43, "c": 22.632}, "sites": [["La", "2a", 0, 0, 0], ["La", "4i", 0, 0, 0.2015], ["La", "4i", 0, 0, 0.4067], ["Sb", "4j", 0.5, 0, 0.0992], ["Sb", "4j", 0.5, 0, 0.3048], ["S", "2d", 0.5, 0, 0.5]], "relaxed_in": "r²SCAN+rVV10", "starting_structure": "a calculated one from the Alexandria database"}, "values": {"sites": {"La1": {"Vzz_1e21_V_per_m2": 13.1, "asymmetry": 0.04, "isotope": "139La", "quadrupole_coupling_size_MHz": 65.5, "highest_NQR_line_MHz": 14.0}, "La2": {"Vzz_1e21_V_per_m2": -1.45, "asymmetry": 0.13, "isotope": "139La", "quadrupole_coupling_size_MHz": 7.24, "highest_NQR_line_MHz": 1.55}, "La3": {"Vzz_1e21_V_per_m2": -3.48, "asymmetry": 0.63, "isotope": "139La", "quadrupole_coupling_size_MHz": 17.3, "highest_NQR_line_MHz": 3.56}, "Sb1": {"Vzz_1e21_V_per_m2": 1.38, "asymmetry": 0.56, "Vzz_axis": "along b (towards a neighbouring La)", "isotope": "121Sb", "quadrupole_coupling_size_MHz": 18.1, "highest_NQR_line_MHz": 5.15}, "Sb2": {"Vzz_1e21_V_per_m2": 0.31, "asymmetry": 0.02, "Vzz_axis": "along c", "isotope": "121Sb", "quadrupole_coupling_size_MHz": 4.04, "highest_NQR_line_MHz": 1.21}, "S": {"Vzz_1e21_V_per_m2": -1.31, "asymmetry": 0.32, "isotope": "33S", "quadrupole_coupling_size_MHz": 2.2, "highest_NQR_line_MHz": 1.12}}}, "ground_state": {"method": "r²SCAN+rVV10", "program": "dft", "energy_above_hull_meV_per_atom": 25, "magnetic_order": "none"}, "notes_on_the_results": {"notes": ["At Sb1, a coarser mesh of k-points changes the gradient by 6%.", "At Sb2, a coarser mesh of k-points changes the gradient by 19%.", "By Löwdin's projections, Sb1's p orbital along the axis of Vzz holds 1.29 electrons, and the two across it 1.30 each on average; Sb2's p orbital along the axis of Vzz holds 1.30 electrons, and the two across it 1.30 each on average. These counts move charge from anions to cations, so they compare only between sites with like neighbours, and to about 0.03 electron. In our tests an imbalance of under 0.2 electron followed the gradient poorly."]}, "run_times": {"this_property": ["r²SCAN+rVV10 single point with electric field gradients, 2 runs (10 atoms): 28 s (560 k-points) and 57 s (1,280 k-points) on 16 vCPUs (Intel Xeon).", "r²SCAN+rVV10 single point (10 atoms, 336 k-points): 24 s on 16 vCPUs (Intel Xeon).", "Together these used 29 vCPU-minutes."]}}